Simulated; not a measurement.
{"formula": "Li4GeS4", "space_group": "Pnma", "property": "the band gap in LAK, TASK, mTASK or HLE17, semilocal stand-ins for a hybrid", "method": {"name": "a meta-GGA made for gaps, starting from the crystal as relaxed in r²SCAN", "program": "VASP 6.6.1", "settings": {"functional": "mTASK"}, "run_in": "mTASK", "in_general": "Each meta-GGA is self-consistent on the ground state's structure and magnetic order, without spin–orbit coupling. Against measured gaps, our mean signed errors for s–p semiconductors and for insulators over 4.5 eV were: TASK +0.1 and −0.5 eV, mTASK +0.4 and +0.5, LAK −0.2 and −2.4, HLE17 −0.3 and −1.7, and r²SCAN −0.6 and −2.5. All were low for oxides with empty d shells, and TASK averaged −0.7 in oxides and fluorides. VASP gives the levels, and our own scripts find the band edges. Any check in GPAW calls Libxc through a wrapper of our own for LAK and HLE17, and makes some of its PAW files afresh."}, "structure": {"cell": {"a": 14.056, "b": 7.744, "c": 6.172}, "sites": [["Li", "4a", 0, 0, 0], ["Li", "4c", 0.0874, 0.25, 0.3724], ["Li", "8d", 0.1778, 0.5012, 0.8135], ["Ge", "4c", 0.4112, 0.25, 0.851], ["S", "4c", 0.0621, 0.25, 0.7684], ["S", "4c", 0.414, 0.25, 0.2091], ["S", "8d", 0.1563, 0.5141, 0.2186]], "relaxed_in": "r²SCAN", "starting_structure": "a measured one from the Crystallography Open Database"}, "values": {"band_gap_in_mTASK_in_eV": 4.12, "excess_of_the_least_direct_gap_over_the_band_gap_in_mTASK_in_eV": 0.11}, "notes_on_the_results": {"notes": ["Band gap in mTASK, by VASP, on the structure that r²SCAN gave: 4.12 eV, indirect, from Γ to a point near k = (0, 0, 0.33). The least direct gap is 4.24 eV, at Γ. Here k is in the reciprocal axes of the conventional cell.", "Band gap in r²SCAN itself, by our DFT code in the ground state: 2.97 eV, indirect, from Γ to a point near k = (0, 0, 0.33)."]}, "run_times": {"this_calculation": ["VASP, mTASK ground state and band-edge search (36 atoms, 18 k-points): 17 min on 16 vCPUs (AMD EPYC)."]}}